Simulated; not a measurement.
{"formula": "Sr2RhAuC", "space_group": "P4/mmm", "property": "Mössbauer parameters", "of": {"nucleus": "197Au"}, "method": {"name": "r²SCAN", "program": "dft", "known_error": "Those of linear gold(I) were 11 to 38% too small, and those of square-planar gold(III) up to 1.9 mm/s off, most of all where the measured one is near zero."}, "notes": ["Spin–orbit coupling is left out, which can move the gradients at and beside Au. In our tests it moved some heavy elements' by next to nothing, and Bi's in Bi₂Se₃ by over half.", "The line was fitted to shifts from −1.47 to +2.45 mm/s, so one outside that range may be further off."], "caution": "Some of these results are doubtful; see the notes after them.", "structure": {"cell": {"a": 5.477, "c": 3.84}, "sites": [["Sr", "2e", 0, 0.5, 0.5], ["Rh", "1a", 0, 0, 0], ["Au", "1c", 0.5, 0.5, 0], ["C", "1b", 0, 0, 0.5]], "relaxed_in": "r²SCAN", "starting_structure": "a calculated one from the Alexandria database"}, "values": {"sites": {"Au": {"isomer_shift_mm_per_s": null, "quadrupole_splitting_mm_per_s": 0.12}}}, "ground_state": {"method": "r²SCAN", "program": "dft", "energy_above_hull_meV_per_atom": 96, "magnetic_order": "none"}, "notes_on_the_results": {"notes": ["The parameters are for atoms at rest. Velocities are for the γ ray of 77.3 keV. The splitting has the sign of eQVzz, for the ground level's tabulated quadrupole moment Q of +547 mb (Stone, IAEA, INDC(NDS)-0833, 2021).", "At Au the isomer shift comes out as +7.25 mm/s.", "At Au, a coarser mesh of k-points changes the quadrupole splitting by 0.06 mm/s.", "So its gradient, in 10²¹ V/m², isn't given as a value: Vzz = +1.09 along c and η = 0.", "By Löwdin's projections in the DFT code, Au's d orbitals hold 9.75 electrons, and dxy + dx²−y² − (dxz + dyz)/2 − dz² is +0.01, with z along the axis of Vzz. These counts move charge from anions to cations, so they compare only between sites with like neighbours, and to about 0.03 electron. A positive imbalance makes Vzz more positive, but uneven p orbitals, which aren't counted, often outweigh it.", "The isomer shift is against a source in Pt, from the density at the nucleus by a straight line that is fitted to the measured shifts of 12 sites. It misses those by nearly a fifth of their range, so the shift isn't given as a value."]}, "run_times": {"this_property": ["r²SCAN single point with electric field gradients (5 atoms, 3,388 k-points): 25 s on 4 vCPUs (Intel Xeon).", "r²SCAN single point with electric field gradients on a coarser k-mesh as a check (5 atoms, 1,620 k-points): 38 s on 4 vCPUs (Intel Xeon).", "r²SCAN single point (5 atoms, 784 k-points): 12 s on 4 vCPUs (AMD EPYC).", "Together these used 5.0 vCPU-minutes."]}}